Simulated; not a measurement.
{"formula": "MoNi4Cu2", "space_group": "Cmmm", "property": "orbital make-up of the electronic states", "method": {"name": "r²SCAN, with Löwdin's projections of the states", "program": "our DFT code", "known_error": "In our tests on 61 crystals, our DFT code and VASP agreed within 0.05 eV on a centre and 1 point on a share nine times in ten, but another choice of orbitals often changes a share by 10 to 60% of itself, and typically moves a centre by 0.1 eV, or by 0.3 for an early metal's d and 0.7 for a metal's p."}, "notes": ["Our DFT code projects the states on free atoms' orbitals, made orthogonal by Löwdin's method, and our own script averages over energy, so counts and shares are approximate.", "A shell's centre is the mean energy of the middle 80% of its filled states, over all its element's atoms, and its marks are the means around their 10% and 90% points. Its count includes its share of the bonds, so a formally empty shell has one too.", "Energies are from the Fermi level, and states are counted down to −12 eV, or −17 for Mo 4d. A shell may have gaps between its marks, so its centre is a mean and needn't be a level. Weight in a distant band can pull a mark far out, and the centre too.", "Densities of states are of both spins, and are converged to about 5%, except beside narrow peaks and in dips. Those at the Fermi level are averaged over about 0.1 eV, so beside a steep edge they take in its tail.", "The rest of the states lies in shells that aren't named, such as most elements' outer s, or in no orbital, as between the atoms. Most metals' empty p shells aren't projected on, so their neighbours' counts and shares take in part of that weight."], "caution": "The crystal's structure or ground state is in some doubt; see the notes after the results.", "structure": {"cell": {"a": 3.792, "b": 17.008, "c": 2.498}, "sites": [["Mo", "2a", 0, 0, 0], ["Ni", "4i", 0, 0.1468, 0], ["Ni", "4j", 0, 0.4274, 0.5], ["Cu", "4j", 0, 0.2891, 0.5]], "relaxed_in": "r²SCAN", "starting_structure": "a calculated one from the Alexandria database"}, "values": {"filled_shells": {"Mo 4d": {"electrons_per_atom": 5.4, "centre_eV": -3.35, "lower_mark_eV": -5.3, "upper_mark_eV": -0.8}, "Ni 3d": {"electrons_per_atom": 8.8, "centre_eV": -1.89, "lower_mark_eV": -3.9, "upper_mark_eV": -0.6}, "Cu 3d": {"electrons_per_atom": 9.8, "centre_eV": -2.92, "lower_mark_eV": -4.3, "upper_mark_eV": -1.3}}, "states_at_the_fermi_level_per_eV_per_atom": 0.71, "mean_states_per_eV_per_atom_in_ranges_from_the_fermi_level": {"−1.5 to 0 eV": 1.78, "−0.3 to 0 eV": 0.79, "0 to 0.3 eV": 0.72, "0 to 1.5 eV": 0.57}, "shares_at_the_fermi_level_percent": {"Ni 3d": 63, "Mo 4d": 16, "Cu 3d": 7, "the rest": 14}, "states_at_the_fermi_level_per_eV_per_atom_of_its_element": {"Mo 4d": 0.8, "Ni 3d": 0.78, "Cu 3d": 0.17}}, "ground_state": {"method": "r²SCAN", "program": "our DFT code", "energy_above_hull_meV_per_atom": 102, "magnetic_order": "ferromagnetic", "kind_of_order_is_decided_in_this_method": false}, "notes_on_the_results": {"notes": ["Within 1.5 eV of the Fermi level the density of states, per eV and atom and averaged over about 0.1 eV, is highest (2.79) at the lower end of that range. Within 1.5 eV of the Fermi level it is lowest (0.45) at +0.85 eV.", "The remaining notes are on the crystal's structure and ground state.", "The magnetic order is undecided, since the lowest states are too close to rank with confidence. DFT often gives a metal weak moments that the real one lacks, so this one's may not be real."]}, "run_times": {"this_property": ["Our DFT code, r²SCAN single point with density of states (7 atoms, 1,400 k-points, 8,424-point k-mesh for the density of states, spin-polarised): 73 s on 16 vCPUs (AMD EPYC)."]}}